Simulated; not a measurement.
{"material": "amorphous Al₄₀Zr₃₆Ta₂₄ oxide", "family": "optical oxide films and glasses", "design": {"base": "Al", "second": "Zr", "second_percent": 36, "third": "Ta", "third_percent": 24, "fourth": null, "fourth_percent": 0}, "nominal_atomic_percent": {"Al": 13.7, "O": 65.75, "Ta": 8.22, "Zr": 12.33}, "method": "One cell of this glass, which learned potentials quenched from the melt and DFT then relaxed. One cell's values scatter about the glass's. Springs kept the hot anions from pairing. So fast a quench leaves more disorder than a real glass has, and the composition may really crystallise or unmix. VASP then calculated the cells in r²SCAN+rVV10 at one k-point, without spin. A cell counts as relaxed if no force is over 0.15 eV/Å. A learned potential proposes how the ions follow a strain or a field, and directions in which it slides are pinned. That can leave one cell's modulus a fifth too high. The moduli are Voigt's averages, an upper bound. Neighbours are counted within 1.32 times the cation's usual distance to its three nearest anions, and their means are over the cations. The mean bond length averages each kind of bond's median. The formation energy is from the elements' crystals and molecules, whose runs had their own cutoff and k-meshes, with no correction. The electrons' responses are plain r²SCAN's. The spectrum is of independent electrons on a finer mesh, with the empty bands raised by HSE06's shift. Tauc's line is fitted where α is 30,000 to 200,000 per cm, and no gap is given where it ends well below the cells' lowest transitions. The index is at 633 nm, from ε∞ in a finite field, with that spectrum's dispersion.", "check_against_measurements": {"summary": "Against measurements on dense films and bulk glasses of oxides and oxynitrides, this method's mean error, and its root-mean-square error in a change, were: density 1% low and 5% (45 cases); Young's modulus 18% low and 21% (29 cases); index 1% high and 3% (34 cases); dielectric constant κ 3% low and 37% (76 cases); Tauc gap 13% low and 23% (31 cases, and 1 with no value). Over amorphous materials of all sorts, they were 1% high and 2% for 50 bond lengths, and 1% high and 13% for 53 coordination numbers. No formation energy or thermal conductivity was compared.", "properties": {"density": {"bar": "met", "least_change_taken_as_resolved": "12%"}, "Young's modulus": {"bar": "missed, with an error in a change of 21% (23% among films), against a bar of 11% and 64% for predicting no change", "least_change_taken_as_resolved": "26%"}, "refractive index": {"bar": "missed, with an error in a change of 4.1% among films, against a bar of 3.5% and 19% for predicting no change", "least_change_taken_as_resolved": "7%"}, "dielectric constant κ": {"bar": "missed, with an error in a change of 37% (45% among films), against a bar of 15% and 90% for predicting no change", "least_change_taken_as_resolved": "57%"}, "Tauc gap": {"bar": "missed, with an error in a change of 23%, against a bar of 9% and 39% for predicting no change", "least_change_taken_as_resolved": "26%"}, "mean bond length": {"bar": "missed, with an error in a change of 2.7% among films, against a bar of 2% and 22% for predicting no change", "least_change_taken_as_resolved": "4%"}, "mean coordination number": {"bar": "missed, with an error in a change of 13% (15% among films), against a bar of 10% and 69% for predicting no change", "least_change_taken_as_resolved": "17%"}}}, "known_limit": "In the comparison with measurements, five of nine films with much La or Zr had a calculated κ of 1.6 to 1.8 times the measured one, though two of LaLuO₃ had a third too little. So a rise in κ that comes from adding either may not be real.", "atoms_in_the_cell": {"Al": 14, "O": 65, "Ta": 8, "Zr": 12}, "density_g_per_cm3": 5.415, "youngs_modulus_gpa": 135.067, "mean_coordination": 5.588, "mean_bond_length_angstrom": 2.002, "formation_energy_ev_per_atom": -3.31, "static_dielectric_constant": 16.615, "refractive_index": 1.989, "tauc_gap_ev": 5.085, "bulk_modulus_gpa": 114.737, "shear_modulus_gpa": 51.797, "electronic_dielectric_constant": 3.831, "hse06_gap_between_levels_at_gamma_ev": 4.908, "failures": [], "structure_from_the_learned_potential": {"cubic_cell_side_angstrom": 10.688, "positions_angstrom": {"Al": [[2.691, 6.898, 0.825], [0.731, 5.68, 10.169], [2.05, 4.355, 6.369], [6.225, 4.63, 6.878], [10.62, 1.902, 6.176], [8.459, 6.54, 5.401], [4.502, 2.97, 4.682], [1.341, 4.79, 3.06], [3.493, 5.845, 3.903], [6.077, 0.133, 4.389], [7.538, 2.833, 5.255], [3.426, 5.638, 8.385], [9.494, 4.371, 6.857], [8.697, 6.014, 9.548]], "O": [[4.546, 6.738, 0.674], [4.434, 1.232, 4.257], [7.044, 1.086, 5.535], [5.8, 0.606, 0.027], [10.062, 2.164, 1.306], [7.988, 3.224, 3.608], [4.337, 4.18, 3.49], [1.151, 3.911, 10.128], [0.666, 9.689, 10.35], [2.108, 4.989, 4.662], [4.272, 1.803, 8.989], [9.455, 0.733, 3.224], [5.1, 9.276, 4.267], [1.383, 1.078, 7.09], [5.893, 2.898, 1.483], [9.403, 9.522, 8.133], [10.561, 6.669, 8.958], [1.566, 1.351, 9.817], [8.308, 7.175, 8.009], [0.462, 3.625, 6.622], [6.592, 8.337, 1.989], [7.541, 9.558, 4.236], [10.16, 8.637, 3.011], [3.128, 2.903, 5.788], [4.107, 0.305, 6.915], [8.146, 6.82, 3.648], [4.227, 10.148, 1.938], [9.724, 1.426, 8.602], [9.174, 4.424, 8.585], [0.829, 6.742, 0.894], [2.325, 9.915, 5.12], [3.483, 9.893, 9.655], [6.798, 6.137, 9.48], [4.282, 4.005, 10.449], [6.539, 3.736, 8.285], [3.356, 1.741, 0.852], [7.972, 2.724, 0.043], [8.464, 7.319, 0.29], [6.606, 0.774, 2.766], [1.516, 3.164, 2.491], [7.845, 4.907, 6.072], [6.785, 1.136, 8.551], [8.958, 2.639, 6.305], [2.409, 6.15, 6.972], [9.684, 5.102, 0.162], [5.029, 5.801, 7.488], [9.395, 8.284, 5.652], [6.701, 5.562, 1.378], [6.775, 7.27, 5.736], [10.438, 5.416, 3.055], [9.808, 0.217, 5.86], [2.514, 8.48, 1.594], [5.873, 3.454, 5.618], [5.984, 8.606, 9.673], [4.329, 8.384, 7.504], [5.091, 6.521, 3.472], [2.52, 6.24, 9.801], [2.969, 7.489, 4.494], [0.896, 1.727, 4.662], [2.852, 3.969, 8.115], [1.688, 0.149, 2.501], [6.699, 9.591, 7.357], [1.091, 8.799, 7.442], [2.756, 5.681, 2.228], [9.997, 6.074, 6.326]], "Ta": [[6.429, 7.781, 3.794], [2.862, 2.815, 9.74], [6.454, 7.27, 0.364], [5.029, 1.101, 1.584], [10.069, 7.753, 7.48], [2.816, 0.957, 5.864], [0.577, 1.605, 2.793], [9.376, 9.732, 4.308]], "Zr": [[3.138, 9.218, 3.355], [2.746, 8.102, 6.461], [8.099, 0.371, 7.296], [5.166, 10.404, 8.69], [9.757, 6.835, 1.911], [0.431, 10.586, 8.651], [6.123, 2.706, 9.771], [9.872, 3.072, 10.019], [6.282, 7.559, 7.842], [4.939, 4.839, 1.614], [2.355, 10.349, 0.444], [8.053, 2.124, 2.076]]}}, "structure_relaxed_by_dft": {"cubic_cell_side_angstrom": 10.669, "positions_angstrom": {"Al": [[2.687, 6.876, 0.825], [0.722, 5.676, 10.164], [2.046, 4.351, 6.359], [6.222, 4.618, 6.871], [10.602, 1.887, 6.179], [8.458, 6.527, 5.394], [4.502, 2.962, 4.676], [1.341, 4.782, 3.048], [3.491, 5.837, 3.903], [6.076, 0.127, 4.376], [7.528, 2.822, 5.246], [3.418, 5.631, 8.372], [9.484, 4.356, 6.843], [8.683, 6.011, 9.521]], "O": [[4.544, 6.734, 0.677], [4.435, 1.232, 4.228], [7.027, 1.082, 5.527], [5.762, 0.617, 0.022], [10.046, 2.18, 1.308], [7.977, 3.211, 3.602], [4.349, 4.183, 3.499], [1.146, 3.919, 10.112], [0.634, 9.677, 10.366], [2.104, 4.976, 4.651], [4.248, 1.802, 8.965], [9.446, 0.727, 3.218], [5.09, 9.256, 4.273], [1.387, 1.072, 7.086], [5.882, 2.897, 1.481], [9.389, 9.498, 8.124], [10.536, 6.652, 8.952], [1.527, 1.368, 9.813], [8.299, 7.155, 7.975], [0.464, 3.608, 6.615], [6.595, 8.34, 1.982], [7.533, 9.539, 4.225], [10.156, 8.605, 3.004], [3.127, 2.904, 5.776], [4.105, 0.298, 6.883], [8.141, 6.805, 3.64], [4.213, 10.126, 1.932], [9.702, 1.42, 8.567], [9.161, 4.416, 8.57], [0.83, 6.718, 0.918], [2.314, 9.892, 5.107], [3.415, 9.904, 9.584], [6.777, 6.146, 9.449], [4.269, 4.004, 10.441], [6.539, 3.742, 8.283], [3.335, 1.737, 0.842], [7.96, 2.694, 0.025], [8.454, 7.322, 0.266], [6.6, 0.762, 2.758], [1.537, 3.154, 2.489], [7.84, 4.898, 6.068], [6.76, 1.137, 8.528], [8.943, 2.63, 6.291], [2.404, 6.146, 6.954], [9.656, 5.096, 0.175], [5.013, 5.786, 7.46], [9.372, 8.257, 5.644], [6.713, 5.557, 1.362], [6.769, 7.257, 5.72], [10.406, 5.372, 3.063], [9.801, 0.21, 5.852], [2.516, 8.462, 1.576], [5.87, 3.441, 5.614], [5.952, 8.607, 9.658], [4.327, 8.369, 7.498], [5.076, 6.524, 3.445], [2.513, 6.237, 9.784], [2.956, 7.469, 4.49], [0.899, 1.715, 4.662], [2.84, 3.967, 8.093], [1.691, 0.144, 2.505], [6.689, 9.568, 7.342], [1.097, 8.787, 7.444], [2.758, 5.666, 2.226], [9.998, 6.052, 6.31]], "Ta": [[6.427, 7.776, 3.792], [2.845, 2.816, 9.732], [6.444, 7.28, 0.361], [5.002, 1.108, 1.597], [10.059, 7.737, 7.465], [2.805, 0.963, 5.842], [0.579, 1.603, 2.789], [9.376, 9.71, 4.295]], "Zr": [[3.126, 9.192, 3.345], [2.742, 8.096, 6.45], [8.082, 0.367, 7.293], [5.144, 10.387, 8.668], [9.716, 6.788, 1.91], [0.437, 10.559, 8.649], [6.1, 2.703, 9.761], [9.858, 3.055, 9.994], [6.268, 7.547, 7.823], [4.948, 4.844, 1.624], [2.345, 10.315, 0.452], [8.038, 2.112, 2.062]]}}, "run_times": ["melt and quench on the learned potential PET-MAD-S 1.6 (with VASP's single points, to correct its pressure), 6 runs (99 to 102 atoms): 3,415 to 5,564 s each on 4 vCPUs (AMD EPYC, Intel Xeon).", "r²SCAN+rVV10 relaxation in VASP, 6 runs (99 to 102 atoms): 240 to 689 s each on 16 vCPUs (AMD EPYC).", "r²SCAN response to a field in VASP, 4 runs (99 to 102 atoms): 939 to 1,611 s each on 16 vCPUs (AMD EPYC, Intel Xeon).", "r²SCAN+rVV10 force constants in VASP, 4 runs (99 to 102 atoms): 398 to 575 s each on 16 vCPUs (AMD EPYC, Intel Xeon).", "r²SCAN+rVV10 elastic constants in VASP, 6 runs (99 to 102 atoms): 619 to 1,048 s each on 16 vCPUs (AMD EPYC, Intel Xeon).", "HSE06 levels in VASP, 4 runs (99 to 102 atoms): 143 to 210 s each on 16 vCPUs (AMD EPYC, Intel Xeon).", "r²SCAN optical spectrum in VASP, 4 runs (99 to 102 atoms): 437 to 616 s each on 16 vCPUs (AMD EPYC, Intel Xeon).", "r²SCAN response to a field in VASP (again, by damped steps, as the Born charges had missed their sum rule) (100 atoms): 1,950 s on 16 vCPUs (AMD EPYC)."]}